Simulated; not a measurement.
{"material": "amorphous In₅₆Zn₂₈Al₁₆ oxide", "family": "amorphous oxide semiconductors", "design": {"base": "In", "second": "Al", "second_percent": 16, "third": "Zn", "third_percent": 28, "fourth": null, "fourth_percent": 0}, "nominal_atomic_percent": {"Al": 6.78, "In": 23.73, "O": 57.63, "Zn": 11.86}, "method": "One cell of this glass, which learned potentials quenched from the melt and DFT then relaxed. One cell's values scatter about the glass's. Springs kept the hot anions from pairing. So fast a quench leaves more disorder than a real glass has, and the composition may really crystallise or unmix. VASP then calculated the cells in r²SCAN+rVV10 at one k-point, without spin. A cell counts as relaxed if no force is over 0.15 eV/Å. A learned potential proposes how the ions follow a strain or a field, and directions in which it slides are pinned. That can leave one cell's modulus a fifth too high. The moduli are Voigt's averages, an upper bound. Neighbours are counted within 1.32 times the cation's usual distance to its three nearest anions, and their means are over the cations. The mean bond length averages each kind of bond's median. The formation energy is from the elements' crystals and molecules, whose runs had their own cutoff and k-meshes, with no correction. The electrons' responses are plain r²SCAN's. ε∞ is from our DFT code, by perturbation theory on a 3×3×3 mesh, with the cells as VASP had relaxed them. The ions' part of κ is VASP's, with Born charges from a finite field at one k-point. The spectrum is VASP's, of independent electrons on a 3×3×3 mesh, with the empty bands raised by HSE06's shift. Tauc's line is fitted where α is 30,000 to 200,000 per cm, and no gap is given where it ends well below the cells' lowest transitions. The index is at 633 nm, from our DFT code's ε∞, with that spectrum's dispersion.", "check_against_measurements": {"summary": "Against measurements on dense films and bulk glasses of oxides and oxynitrides, this method's mean error, and its root-mean-square error in a change, were: density 1% low and 5% (45 cases); Young's modulus 18% low and 21% (29 cases); index 1% high and 3% (34 cases); dielectric constant κ 3% low and 37% (76 cases); Tauc gap 13% low and 23% (31 cases, and 1 with no value). Over amorphous materials of all sorts, they were 1% high and 2% for 50 bond lengths, and 1% high and 13% for 53 coordination numbers. No formation energy or thermal conductivity was compared. Those cases had ε∞ from VASP's finite field at one k-point, so the index and κ with our DFT code's ε∞ haven't been compared with measurements.", "properties": {"density": {"bar": "met", "least_change_taken_as_resolved": "12%"}, "Young's modulus": {"bar": "missed, with an error in a change of 21% (23% among films), against a bar of 11% and 64% for predicting no change", "least_change_taken_as_resolved": "26%"}, "refractive index": {"bar": "missed, with an error in a change of 4.1% among films, against a bar of 3.5% and 19% for predicting no change", "least_change_taken_as_resolved": "7%"}, "dielectric constant κ": {"bar": "missed, with an error in a change of 37% (45% among films), against a bar of 15% and 90% for predicting no change", "least_change_taken_as_resolved": "57%"}, "mean bond length": {"bar": "missed, with an error in a change of 2.7% among films, against a bar of 2% and 22% for predicting no change", "least_change_taken_as_resolved": "4%"}, "mean coordination number": {"bar": "missed, with an error in a change of 13% (15% among films), against a bar of 10% and 69% for predicting no change", "least_change_taken_as_resolved": "17%"}}}, "atoms_in_the_cell": {"Al": 7, "In": 23, "O": 56, "Zn": 11}, "density_g_per_cm3": 6.067, "youngs_modulus_gpa": 98.835, "mean_coordination": 4.951, "mean_bond_length_angstrom": 2.061, "formation_energy_ev_per_atom": -1.986, "static_dielectric_constant": 17.596, "refractive_index": 2.088, "bulk_modulus_gpa": 99.627, "shear_modulus_gpa": 37.026, "electronic_dielectric_constant": 4.148, "hse06_gap_between_levels_at_gamma_ev": 2.531, "failures": [], "structure_from_the_learned_potential": {"cubic_cell_side_angstrom": 10.716, "positions_angstrom": {"Al": [[0.97, 5.374, 8.567], [7.358, 10.605, 0.979], [1.936, 9.559, 8.08], [8.952, 3.035, 6.652], [3.908, 8.791, 10.3], [6.277, 3.935, 6.892], [5.893, 7.827, 1.873]], "In": [[9.531, 0.382, 9.154], [2.379, 0.194, 5.169], [5.215, 10.419, 3.332], [1.276, 0.822, 0.306], [8.031, 5.136, 2.233], [3.987, 6.503, 7.801], [7.118, 2.486, 9.485], [0.68, 7.9, 0.064], [3.889, 5.229, 2.038], [9.448, 2.109, 2.173], [2.683, 2.46, 2.719], [6.288, 5.817, 10.024], [1.582, 7.413, 5.795], [9.703, 5.666, 5.615], [3.417, 3.686, 9.701], [6.204, 2.675, 3.943], [0.557, 5.877, 2.422], [7.661, 7.951, 4.711], [4.496, 1.017, 8.236], [9.927, 3.969, 10.23], [2.613, 8.985, 2.583], [10.139, 9.405, 2.828], [7.197, 0.554, 6.407]], "O": [[3.839, 9.386, 4.559], [8.126, 2.106, 5.415], [10.355, 3.717, 5.849], [3.283, 5.721, 5.872], [5.42, 4.084, 5.384], [2.262, 8.655, 9.619], [7.008, 6.557, 1.172], [2.993, 0.005, 7.185], [10.151, 1.9, 0.154], [5.058, 6.581, 3.016], [0.982, 9.77, 1.31], [8.975, 2.325, 8.28], [1.208, 9.346, 4.168], [2.689, 2.291, 0.488], [0.72, 3.625, 8.801], [8.194, 6.007, 4.087], [0.039, 5.987, 9.959], [6.571, 8.822, 3.167], [4.584, 5.008, 0.141], [4.209, 10.485, 9.97], [5.079, 2.328, 9.896], [5.651, 5.158, 8.031], [5.709, 0.897, 4.919], [5.922, 7.391, 6.001], [9.018, 9.547, 4.573], [2.628, 2.312, 4.856], [4.327, 8.57, 1.309], [5.827, 10.071, 7.551], [6.854, 8.984, 0.493], [3.199, 2.755, 7.753], [7.614, 0.562, 10.069], [2.019, 7.143, 1.63], [9.848, 7.589, 1.662], [7.949, 4.525, 6.849], [8.844, 0.086, 1.899], [3.33, 0.382, 2.471], [0.579, 1.039, 6.139], [0.575, 1.756, 3.004], [7.597, 7.271, 9.094], [7.811, 4.243, 10.327], [4.924, 7.657, 9.382], [0.466, 6.175, 7.128], [4.635, 3.299, 2.694], [8.732, 7.343, 6.463], [3.059, 8.208, 7.078], [9.794, 8.938, 9.751], [9.929, 4.423, 1.663], [6.081, 0.778, 1.775], [2.085, 4.48, 2.634], [7.728, 3.144, 2.647], [2.658, 5.49, 8.948], [0.586, 8.968, 7.065], [0.383, 6.583, 4.343], [0.996, 0.355, 8.966], [6.221, 2.271, 7.506], [8.734, 10.219, 7.4]], "Zn": [[4.503, 1.135, 0.684], [1.298, 2.005, 7.757], [10.15, 10.193, 5.978], [0.548, 2.479, 4.789], [6.474, 8.988, 9.114], [3.384, 3.733, 5.956], [4.96, 6.066, 4.856], [7.215, 6.505, 7.327], [4.699, 9.023, 6.299], [8.481, 7.854, 0.173], [9.584, 8.254, 7.926]]}}, "structure_relaxed_by_dft": {"cubic_cell_side_angstrom": 10.675, "positions_angstrom": {"Al": [[0.974, 5.364, 8.533], [7.325, 10.569, 0.982], [1.937, 9.527, 8.052], [8.949, 3.01, 6.638], [3.903, 8.766, 10.25], [6.26, 3.907, 6.858], [5.873, 7.805, 1.859]], "In": [[9.508, 0.374, 9.143], [2.351, 0.195, 5.148], [5.181, 10.375, 3.313], [1.311, 0.785, 0.312], [7.974, 5.09, 2.202], [3.999, 6.494, 7.746], [7.09, 2.483, 9.457], [0.686, 7.859, 0.07], [3.801, 5.276, 2.007], [9.417, 2.089, 2.162], [2.667, 2.46, 2.699], [6.262, 5.807, 9.988], [1.575, 7.391, 5.773], [9.649, 5.646, 5.593], [3.399, 3.686, 9.652], [6.145, 2.659, 3.892], [0.515, 5.844, 2.414], [7.61, 7.923, 4.698], [4.494, 1.021, 8.191], [9.896, 3.92, 10.182], [2.604, 8.925, 2.584], [10.094, 9.368, 2.841], [7.191, 0.528, 6.35]], "O": [[3.805, 9.333, 4.525], [8.145, 2.079, 5.388], [10.348, 3.717, 5.847], [3.254, 5.707, 5.834], [5.402, 4.067, 5.354], [2.26, 8.61, 9.584], [6.983, 6.541, 1.166], [2.995, 0.007, 7.143], [10.132, 1.858, 0.151], [5.03, 6.572, 2.995], [0.984, 9.699, 1.317], [8.967, 2.338, 8.283], [1.188, 9.296, 4.166], [2.665, 2.312, 0.479], [0.749, 3.614, 8.773], [8.149, 5.98, 4.054], [0.053, 5.951, 9.945], [6.545, 8.798, 3.155], [4.554, 5.008, 0.138], [4.15, 10.472, 9.93], [5.06, 2.335, 9.854], [5.633, 5.119, 8.005], [5.671, 0.894, 4.905], [5.878, 7.352, 5.998], [8.938, 9.546, 4.568], [2.626, 2.293, 4.828], [4.308, 8.542, 1.299], [5.814, 10.037, 7.517], [6.815, 8.953, 0.495], [3.205, 2.752, 7.707], [7.575, 0.557, 10.033], [2.042, 7.069, 1.638], [9.817, 7.541, 1.678], [7.932, 4.497, 6.821], [8.814, 0.069, 1.892], [3.307, 0.383, 2.435], [0.565, 1.043, 6.123], [0.575, 1.705, 2.997], [7.6, 7.24, 9.062], [7.783, 4.24, 10.308], [4.93, 7.646, 9.332], [0.429, 6.184, 7.12], [4.598, 3.334, 2.664], [8.685, 7.325, 6.424], [3.04, 8.189, 7.059], [9.768, 8.906, 9.733], [9.879, 4.366, 1.656], [6.06, 0.798, 1.784], [2.032, 4.451, 2.625], [7.685, 3.107, 2.63], [2.662, 5.489, 8.89], [0.583, 8.939, 7.043], [0.37, 6.561, 4.328], [1.016, 0.344, 8.932], [6.225, 2.249, 7.469], [8.689, 10.173, 7.404]], "Zn": [[4.482, 1.16, 0.685], [1.31, 2.0, 7.724], [10.098, 10.152, 5.974], [0.538, 2.474, 4.761], [6.497, 8.974, 9.063], [3.361, 3.725, 5.924], [4.948, 6.027, 4.82], [7.192, 6.469, 7.307], [4.67, 9.006, 6.273], [8.456, 7.821, 0.187], [9.563, 8.19, 7.908]]}}, "run_times": ["r²SCAN response to a field in our DFT code, 4 runs (97 to 99 atoms): 25 to 29 s each on one H100."]}